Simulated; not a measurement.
{"formula": "NaSr2IO6", "space_group": "P2_1/c", "property": "Seebeck coefficient against doping and temperature", "of": {"carriers": "holes"}, "method": {"name": "Boltzmann equation at a constant relaxation time, on r²SCAN's bands with spin–orbit coupling", "program": "The DFT code and BoltzTraP2 26.3.1", "known_error": "In our only tests with gaps over 1 eV in r²SCAN, on three oxides and TiCoSb, whose gaps reach 2.2 eV, it fell short of all 14 measured coefficients, typically by a third. Our checks add no k-points between the lines that a note describes, so a value can occasionally be off by several times what they show, above all where many bands cross near an edge, as in a supercell."}, "notes": ["Each mass is that of one parabolic band with as many holes and the same conductivity or Seebeck coefficient.", "The values without an axis are for grains of all orientations side by side. In so low a symmetry the axes are the conductivity's principal ones, which are found anew at each doping and temperature.", "While one sign of carrier conducts, the coefficient depends on how the relaxation time changes with energy, and not on its length. The second set of values has scattering in proportion to the density of states, which in doped crystals missed measurements by more, nearly always falling short, and sometimes had the wrong sign.", "Doping only moves the Fermi level in the static crystal's bands, which is crude at 10²¹ per cm³. Phonon drag and polarons are left out, and whether the crystal can be so doped or so heated isn't calculated.", "The remaining notes are on the crystal's structure and ground state.", "The gap in r²SCAN is typically 20 to 30% too narrow, by our tests."], "caution": "Some of these results are doubtful; see the notes after them.", "structure": {"cell": {"a": 5.753, "b": 5.814, "c": 9.958, "beta": 125.25}, "sites": [["Na", "2a", 0, 0, 0], ["Sr", "4e", 0.2567, 0.0376, 0.7492], ["I", "2d", 0.5, 0, 0.5], ["O", "4e", 0.203, 0.0211, 0.2752], ["O", "4e", 0.274, 0.6891, 0.0348], ["O", "4e", 0.3568, 0.2386, 0.0413]], "relaxed_in": "r²SCAN", "starting_structure": "a calculated one from the Materials Project"}, "values": {"net_doping_per_cm3": [1e+18, 1e+19, 1e+20, 1e+21], "seebeck_coefficient_microvolt_per_K": {"300 K": [793, 595, 397, 202], "600 K": [856, 658, 459, 262], "900 K": [893, 694, 496, 298]}, "seebeck_coefficient_with_scattering_by_density_of_states_microvolt_per_K": {"300 K": [736, 538, 340, 153], "600 K": [834, 635, 437, 243], "900 K": [883, 684, 486, 290]}, "seebeck_coefficient_by_axis_microvolt_per_K": {"best conducting": {"300 K": [806, 607, 409, 213], "600 K": [865, 667, 468, 270], "900 K": [898, 699, 501, 303]}, "second": {"300 K": [785, 587, 388, 192], "600 K": [841, 643, 445, 246], "900 K": [879, 681, 482, 284]}, "third": {"300 K": [786, 587, 389, 195], "600 K": [860, 662, 463, 267], "900 K": [901, 702, 504, 307]}}, "conductivity_over_relaxation_time_1e18_per_ohm_m_s": {"300 K": [0.0028, 0.028, 0.27, 2.5], "600 K": [0.0016, 0.016, 0.16, 1.5], "900 K": [0.0012, 0.012, 0.12, 1.2]}, "conductivity_over_relaxation_time_by_axis_1e18_per_ohm_m_s": {"best conducting": {"300 K": [0.0033, 0.033, 0.33, 3.1], "600 K": [0.0021, 0.021, 0.21, 2.0], "900 K": [0.0016, 0.016, 0.16, 1.6]}, "second": {"300 K": [0.003, 0.03, 0.29, 2.6], "600 K": [0.0015, 0.015, 0.15, 1.4], "900 K": [0.0011, 0.011, 0.11, 1.0]}, "third": {"300 K": [0.002, 0.02, 0.2, 1.7], "600 K": [0.0011, 0.011, 0.11, 1.1], "900 K": [0.00087, 0.0087, 0.087, 0.84]}}, "fermi_level_below_the_valence_band_top_eV": {"300 K": [-0.18, -0.13, -0.07, 0.0], "600 K": [-0.43, -0.31, -0.19, -0.07], "900 K": [-0.68, -0.5, -0.33, -0.14]}, "conductivity_mass_in_electron_masses": {"300 K": [10, 10, 10, 11], "600 K": [18, 18, 18, 19], "900 K": [24, 24, 24, 24]}, "seebeck_mass_in_electron_masses": {"300 K": [10, 10, 10, 9.7], "600 K": [8.3, 8.3, 8.3, 8.0], "900 K": [7.3, 7.3, 7.3, 7.2]}, "highest_power_factor_over_relaxation_time_1e10_W_per_m_K2_s": {"300 K": 10, "600 K": 10, "900 K": 10}, "doping_at_that_power_factor_per_cm3": {"300 K": 1e+21, "600 K": 1e+21, "900 K": 1e+21}, "seebeck_coefficient_at_that_power_factor_microvolt_per_K": {"300 K": 202, "600 K": 262, "900 K": 298}, "gap_of_these_bands_eV": 3.6}, "ground_state": {"method": "r²SCAN", "program": "dft", "energy_above_hull_meV_per_atom": 0, "magnetic_order": "none"}, "notes_on_the_results": {"notes": ["The holes are so heavy that they may hop rather than move in bands, which the calculation assumes.", "The bands have a gap of 3.60 eV, against a gap of 3.59 eV without spin–orbit coupling.", "Within 0.3 eV of their top, the valence bands have maxima at the zone-boundary point k = (0.5, 0.5, −0.5) (one valley, shared by 2 bands), at the zone-boundary point k = (0.5, 0, 0) (one valley, 0.01 eV lower), at the zone-boundary point k = (0, 0.5, 0) (one valley, 0.04 eV lower), at the zone-boundary point k = (0.5, 0, 0) (one valley, 0.12 eV lower) and further off at other points. Here k is in the reciprocal axes of the conventional cell. Valleys with a barrier of under 15 meV between them count as one. Where two bands cross, the interpolation can make the crossing look like a valley.", "The sums count the calculated bands' states within 1.2 eV of the band edges, with BoltzTraP2's limit on the Fermi function's argument (fd._FD_XMAX) set to 60. For the second set, our script finds the mean squared velocity at each energy in bins of 0.005 meV, on up to eight randomly shifted k-meshes.", "BoltzTraP2 interpolated the bands from 495 k-points that symmetry leaves distinct, and misses further points near the edges by about 1 meV. The crystal's lattice planes lie up to 8.1 Å apart, so each k-point near a band edge was put on a line of 12 across the zone, at right angles to those planes. As a check, the sums were repeated with lines of half as many, and with a Fourier series that is smoother from one line to the next, each time with other random shifts. That changes the given tables of Seebeck coefficients and conductivities by 4% or less, with a coefficient's size taken as at least 86 μV/K and at most 500.", "The highest power factor is sought among the dopings of 10¹⁷ to 10²¹ per cm³ that give the coefficient the carriers' own sign, and leave the Fermi level within 0.5 eV of the gap. At 300, 600 and 900 K it is still rising at one of those limits.", "The remaining notes are on the crystal's structure and ground state.", "An estimate puts this formula's other structure higher. It rests on a stored DFT result in the DFT code's r²SCAN+rVV10, shifted by a fit to the scale of the DFT code's r²SCAN. Only the shift depends on a structure that a learned potential relaxed."]}, "run_times": {"this_property": ["r²SCAN+SOC single point with band energies, 3 runs (20 atoms, 36 k-points): from 23 s (bands at 35 k-points) to 45 s (bands at 95 k-points) on 16 vCPUs (AMD EPYC), summing to 94 s.", "r²SCAN+SOC single point with band energies, 2 runs (20 atoms, 36 k-points): 73 s (bands at 182 k-points) and 1.7 min (bands at 181 k-points) on 16 vCPUs (Intel Xeon).", "BoltzTraP2, band interpolation and Boltzmann transport, 3 runs (20 atoms, 16 bands): from 21 s (312 irreducible k-points) to 27 s (495 irreducible k-points) on 4 vCPUs (AMD EPYC), summing to 73 s.", "BoltzTraP2, band interpolation and search for valleys (20 atoms, 16 bands, 138 irreducible k-points): 2 s on 4 vCPUs (Intel Xeon).", "Together these used 77 vCPU-minutes."]}}